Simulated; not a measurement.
{"formula": "LiBiNpS4", "space_group": "Imma", "property": "band gap", "method": {"name": "HSE06, without phonons or spin–orbit coupling", "program": "dft", "known_error": "We have no test on such magnets, and in our tests on four magnetic dioxides of actinides HSE06 missed the measured gap by 0.3 eV on average."}, "notes": ["Whether the gap is direct is judged in the zone of the magnetic cell, which is twice as large as the crystal's primitive cell and folds its bands.", "Spin–orbit coupling, which is left out, splits a partly filled f shell, and may change this gap markedly.", "The remaining notes are on the crystal's structure and ground state.", "A partly filled 5f shell has several states in r²SCAN, and a calculation can end in one that is up to 0.1 eV per atom above the lowest, with another gap and another ranking of the magnetic orders.", "The ground state's moments on neptunium are the spins alone, without the orbital moments that spin–orbit coupling brings. The real moments on neptunium, and their order, may be quite different, or they may vanish.", "r²SCAN puts the filled 5f levels of neptunium too high and the empty ones too low, so the real gap may be much wider than r²SCAN's.", "r²SCAN+rVV10 can choose the wrong magnetic order, or give one to a crystal that really has none."], "values": {"band_gap_eV": 1.75, "gap_type": "indirect", "least_direct_gap_eV": 1.78, "band_gap_with_spin_orbit_eV": null}, "structure": {"cell": {"a": 7.908, "b": 8.015, "c": 11.289}, "sites": [["Li", "4e", 0, 0.25, 0.6274], ["Bi", "4c", 0.25, 0.25, 0.25], ["Np", "4a", 0, 0, 0], ["S", "8h", 0, 0.0019, 0.2367], ["S", "8i", 0.2328, 0.25, 0.0015]], "relaxed_in": "r²SCAN+rVV10", "starting_structure": "a calculated one from the Alexandria database"}, "ground_state": {"method": "r²SCAN+rVV10", "program": "dft", "energy_above_hull_meV_per_atom": 21, "band_gap_eV": 0.78, "band_gap_with_spin_orbit_eV": 0.76, "magnetic_order": "antiferromagnetic"}, "notes_on_the_results": {"notes": ["HSE06 with spin–orbit coupling isn't set up here for magnets. The change that the coupling makes in r²SCAN+rVV10 would leave a gap of 1.73 eV, but what it does to this partly filled shell there needn't hold in HSE06."]}, "run_times": {"this_property": ["HSE06 single point with band energies, 2 runs (28 atoms, 15 k-points, bands at 6 k-points, spin-polarised): 11 to 15 min each on 32 vCPUs (Intel Xeon).", "PBEsol+U single point, 2 runs (28 atoms, 4 k-points, spin-polarised): 32 s to 4.3 min each on 4 vCPUs (Intel Xeon).", "PBEsol+U search for the lowest filling of the orbitals (28 atoms, 4 k-points, spin-polarised, light settings): 9.3 min on 4 vCPUs (Intel Xeon).", "Together these used 15 vCPU-hours."]}}